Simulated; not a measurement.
{"formula": "KHfS2F", "space_group": "P2_1/m", "property": "point defect", "of": {"defect": "Hf vacancy"}, "method": {"name": "HSE06 supercell at one k-point, with the atoms held where r²SCAN left them after a search in PBEsol, and corrected for its size", "program": "VASP 6.6.1, with our DFT code for the band gap and the permittivities, and pydefect 0.10.1 for the correction"}, "notes": ["Charges from +4 to −4 were calculated, in a supercell of 50 atoms whose images lie 10.3 Å apart. There, at one mean-value k-point, away from Γ, VASP relaxed 64 defect structures with PBEsol, and then, with r²SCAN, the best at each charge that the defect held. A relaxation stops, often at its first step in the second functional, once it is predicted to gain under 4 meV more in the first or 8 meV in the second, and that gain is counted. One that runs out of steps may have up to 50 meV left. The size correction (after Kumagai and Oba) uses a static permittivity of 6 to 27 by axis.", "The remaining notes are on the crystal's structure and ground state.", "The gap in r²SCAN is typically 20 to 30% too narrow, by our tests."], "caution": "Some of these results are doubtful; see the notes after them.", "structure": {"cell": {"a": 7.565, "b": 3.702, "c": 8.61, "beta": 107.87}, "sites": [["K", "2e", 0.203, 0.25, 0.3039], ["Hf", "2e", 0.3259, 0.25, 0.8231], ["S", "2e", 0.657, 0.25, 0.3662], ["S", "2e", 0.6822, 0.25, 0.9657], ["F", "2e", 0.0506, 0.25, 0.7591]], "relaxed_in": "r²SCAN", "starting_structure": "a guess, made by putting other elements into another crystal's structure, and relaxing or resizing it with learned potentials"}, "values": {"stable_charges": null, "transition_levels": null}, "ground_state": {"method": "r²SCAN", "program": "our DFT code", "energy_above_hull_meV_per_atom": 0, "magnetic_order": "none"}, "notes_on_the_results": {"notes": ["VASP then ran HSE06 on eight of the defect's structures and on the perfect cell, with the atoms held. Those are the states that were stable in r²SCAN or might become so, and the hybrid hasn't tested any other charge. The valence-band top is the perfect cell's highest level, moved by r²SCAN's step from its k-point to the true top, and the gap of 2.7 eV is HSE06's by our DFT code. These values leave out spin–orbit coupling, which hardly changes the ground state's gap.", "Its levels in HSE06 aren't settled, since not every run finished soundly.", "Counting from the valence-band top, the study from r²SCAN's energies, in the same gap, has (+3/+2) at 0.06 eV; (+2/+1) at 0.32 eV; (+1/−2) at 2.23 eV; (−2/−4) at 2.26 eV. Not all of that study's levels are settled.", "These further numbers aren't settled. By HSE06's own states, at +3, +2, +1, 0, −1, −2 and −4, (+3/+2) lies 0.11 eV above the valence-band top, (+2/+1) lies 0.46 eV above the valence-band top, (+1/−2) lies 0.47 eV below the conduction-band bottom and (−2/−4) lies 0.35 eV below the conduction-band bottom."], "on_the_method": {"known_error": "This sort of defect wasn't checked systematically, but donors' levels deeper than 0.1 eV were 0.3 eV from measured ones on average, and anion vacancies' 0.5 eV."}}, "run_times": {"this_property": ["Our DFT code, r²SCAN single point (10 atoms, 36 k-points): 15 s on 4 vCPUs (Intel Xeon).", "Our DFT code, HSE06 single point with band energies (10 atoms, 48 k-points, bands at 2 k-points): 1.9 min on 16 vCPUs (Intel Xeon).", "Our DFT code, r²SCAN single point with band energies (10 atoms, 80 k-points, bands at 4 k-points): 20 s on 4 vCPUs (Intel Xeon).", "Our DFT code, r²SCAN DFPT Γ-point phonons, permittivity and Born charges with their ground state (10 atoms, 72 k-points, further k-points of its own for the field's response): 42 s on 16 vCPUs (AMD EPYC).", "pydefect, finite-size charge corrections, 71 runs: 2 to 3 s each on 4 vCPUs (Intel Xeon), summing to 2.5 min.", "Its runs, timed or not, include those on the perfect crystal, and the semilocal search for the defect's structures."]}}